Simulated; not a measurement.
{"formula": "CuAl5Se8", "space_group": "F-43m", "property": "electric field gradients and quadrupole couplings", "method": {"name": "r²SCAN", "program": "dft", "known_error": "In our tests on 74 crystals, 83 quadrupole couplings of various elements lay typically 10% from the measured ones, and within 25% four times in five, though small ones can be far off."}, "notes": ["The gradients are for atoms at rest. Vzz is the tensor's principal value of largest size. A coupling is the size of eQVzz/h, for the isotope's tabulated quadrupole moment Q (Stone, IAEA, INDC(NDS)-0833, 2021). A site's number counts its element's sites in the structure's order.", "The remaining notes are on the crystal's structure and ground state.", "r²SCAN puts Cu's and Ag's filled d levels too high, so such a compound's gap is typically 0.6 to 1.1 eV too narrow, and can close."], "caution": "The crystal's structure or ground state is in some doubt; see the notes after the results.", "values": {"sites": {"Cu": {"Vzz_1e21_V_per_m2": 0.0}, "Al1": {"Vzz_1e21_V_per_m2": 0.0}, "Al2": {"Vzz_1e21_V_per_m2": 0.3, "asymmetry": 0.0, "Vzz_axis": "along ⟨111⟩", "isotope": "27Al", "quadrupole_coupling_size_MHz": 1.07, "highest_NQR_line_MHz": 0.322}, "Se1": {"Vzz_1e21_V_per_m2": 13.4, "asymmetry": 0.0}, "Se2": {"Vzz_1e21_V_per_m2": 0.0}}}, "structure": {"cell": {"a": 10.544}, "sites": [["Cu", "4a", 0, 0, 0], ["Al", "4c", 0.25, 0.25, 0.25], ["Al", "16e", 0.632, 0.632, 0.632], ["Se", "16e", 0.3834, 0.3834, 0.3834], ["Se", "16e", 0.8688, 0.8688, 0.8688]], "relaxed_in": "r²SCAN", "starting_structure": "a calculated one from the Materials Project"}, "ground_state": {"method": "r²SCAN", "program": "dft", "energy_above_hull_meV_per_atom": 30, "magnetic_order": "none"}, "notes_on_the_results": {"notes": ["By Löwdin's projections, Al2's p orbital along the axis of Vzz holds 0.57 electrons, and the two across it 0.59 each on average. These counts move charge from anions to cations, so they compare only between sites with like neighbours, and to about 0.03 electron. In our tests an imbalance of under 0.2 electron followed the gradient poorly.", "At Se2, Vzz is under 0.005 in size, and is counted as zero.", "The remaining notes are on the crystal's structure and ground state.", "The crystal lies 30 meV per atom above another structure of this formula, one built by analogy with a form of CuIn₅Te₈, in space group C2."]}, "run_times": {"this_property": ["r²SCAN single point with electric field gradients (14 atoms, 5×5×5 k-mesh): 11 s on 4 vCPUs (AMD EPYC).", "r²SCAN single point (14 atoms, 5×5×5 k-mesh): 15 s on 4 vCPUs (AMD EPYC).", "Together these used 1.7 vCPU-minutes."]}}